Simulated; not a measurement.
{"property": "core-level binding energies and their shifts (XPS)", "surface": "β-Si₃N₄(0001) with 6.0 NH₂ and 6.0 NH per nm²", "species": "What this step leaves on the surface.", "step": "Co-reactant's ligand exchange, on β-Si₃N₄(0001) with 6.0 NH₂ and 6.0 NH per nm²: first AlMe₂(OiPr) monomer binds at N–H and loses Me as CH₄; and in this step NH₃ replaces the grafted group's Me with NH₂, releasing CH₄", "equation": "N–AlMe(OiPr)* + NH₃ → N–Al(NH₂)(OiPr)* + CH₄", "notation": "A star marks what is bound to the surface. The atoms before a grafted atom count the surface's hydrogens that its ligands have taken, and it may be bonded to more. Me is methyl and OiPr is isopropoxo.", "molecules": ["AlMe₂(OiPr), isopropoxodimethylaluminium (DMAI)", "NH₃, ammonia", "CH₄, methane"], "structure_from": "r²SCAN+rVV10 in our DFT code relaxed it, after a search with a learned potential. In that functional the step's energy is -0.90 eV, where a negative one is downhill. That doesn't show that the step occurs, and the product may have lower forms.", "series": ["Core levels after a step on several surfaces: first AlMe₂(OiPr) monomer binds at X–H and loses Me as CH₄; and in this step NH₃ replaces the grafted group's Me with NH₂, releasing CH₄, changing the surface", "Core levels after a step on β-Si₃N₄(0001) with 6.0 NH₂ and 6.0 NH per nm²: first a precursor of Al binds at N–H and loses Me as CH₄; and in this step NH₃ replaces the grafted group's Me with NH₂, releasing CH₄, changing the rest of the precursor", "Core levels after a step on β-Si₃N₄(0001) with 6.0 NH₂ and 6.0 NH per nm²: first AlMe₂(OiPr) monomer binds at N–H and loses Me as CH₄; and in this step HY replaces the grafted group's Me with Y, releasing CH₄, changing the molecule HY"], "slab": "The slab was cut from the bulk crystal, with five atomic planes. Its lowest layers are held at the bulk's places, and their cut bonds are capped with H. Its top was annealed with the learned potential PET-MAD-S 1.6, and r²SCAN+rVV10 then chose among several forms. Here its cell has 45 Si, 70 N, 53 H, Al, 3 C and O in all, on 1.50 nm², which makes 0.67 of the added species per nm². The crystal's own narrow channels run straight through the slab, to its held back.", "definition": "A binding energy is the energy that takes one electron out of that atom's core shell, with the other electrons relaxed and the nuclei held, as in the main line of an X-ray photoelectron spectrum (XPS). It counts from the clean face's vacuum level, with the substrate's own lines held where they are on the clean face, as spectra are aligned in practice. A measured spectrum counts from the sample's Fermi level, and so lies several eV lower, so it's the distances between the lines here, the substrate's included, that compare with one. A shift is this line less the other, so that a positive one is a higher binding energy. Its initial-state part is the change in the depth of the shell's Kohn–Sham level without a hole, and its final-state part is the rest, which is negative where the hole is better screened. Satellites, multiplets and vibrations are left out.", "method": "Plane-wave PAW DFT in VASP 6.6.1, in r²SCAN, HSE06 and PBEsol, all on that one structure, with a cutoff of 450 eV, real-space projectors, Gaussian smearing of 0.05 eV, the Γ point, and the Coulomb kernel cut off across the vacuum. The PAW files are Si_GW, N_GW, H, Al_GW, C and O. Each energy is the difference of two self-consistent total energies, with and without the hole (ΔSCF). The hole is spherical and has no spin, and the rest of the core is frozen. The runs have no spin. The electron leaves the slab. Our own classical correction turns the thin slab, with a hole in every cell, into a thick solid with one hole. It treats the hole as a charge in a layered dielectric (after Komsa and Pasquarello, Phys. Rev. Lett. 110, 095505, 2013), whose permittivity is the slab's own answer to a field in r²SCAN. With a hole the bands' fillings are held, with few or no empty bands, so VASP's warnings of too few bands and of their order are expected. The energy is minimised until a step gains under 3 meV, or for at most 16 steps (twice, if those still gain over 30), in PBEsol from the ground state's orbitals, and then in each other functional from the last one's. That aims at the state which grows out of the ground state, though where the hole pulls an empty level down, electrons can drift into it. Charges are Bader's, from critic2, and count the hole's own. They're only a rough guide to a shift, since a hole makes its atom's basin swell, and the border between two atoms of one element moves easily. So a species' gain of Bader electrons overstates what the hole draws from the slab, most of all where its atom is bonded to the surface. A bond here is a distance within about 0.4 Å of the sum of two covalent radii. For H that is 0.3 Å, so a line's fragment may be named without an H that bridges to the surface.", "scale": "The calculation gives only differences, so each functional is made to match one measured line of each element, which no shift depends on: Al 2p3/2 at 72.7 eV from the Fermi level in aluminium (as given by Preobrajenski et al., 2021), with HSE06 made to match r²SCAN on AlCl3 gas instead; O 1s at 539.9 eV in H2O gas (as given by Ozaki et al., 2016); N 1s at 405.52 eV in NH3 gas (as given by Jana and Herbert, 2023); C 1s at 290.84 eV in CH4 gas (as given by Wang and Chong, 2025); Si 2p3/2 at 107.1 eV in SiH4 gas (our estimate from the 107.3 eV that Ozaki et al., 2016 give for Si 2p, which we take for the doublet's centre). ", "known_errors": "Our lab check was on OH, water and small molecules on oxides, half of them on TiO₂. r²SCAN missed 14 measured shifts between two lines of one element in one sample by 0.30 eV on average, or 11% of their mean size (HSE06 by 0.31 eV and PBEsol by 0.29 eV), and by 1.1 at most, and had the right sign in 14 of the 14 of 0.2 eV or more. It missed 4 distances between lines of unlike elements by 0.34 eV on average, or 0.16% (HSE06 by 0.26 eV and PBEsol by 0.53 eV), and by 0.5 at most. That met our own marks. It had no case like this one, with such a species on this sort of substrate, so these values' errors may be larger. The scale of Al is set in a metallic crystal, and carries over to other materials less well. On such scales r²SCAN's binding energies of gases were off from measurements by -0.1 to +0.1 eV for Sn, -1.2 to -0.3 eV for Ti, -1.1 to -0.3 eV for Cr, +0.3 to +0.4 eV for Fe and +0.2 to +0.9 eV for Co (at most 0.3%), and no other element was tested. A distance between such a line and another element's has that error too, and shifts between like compounds should be surer. On the molecules by which we chose the PAW files, r²SCAN's shifts differed on average from those of all-electron PySCF, whose whole core relaxes, by 0.15 eV for Al (6%; 6 molecules; 0.09 eV in the final-state part alone), 0.03 eV for O (2%; 8 molecules; 0.05 eV in the final-state part alone), 0.04 eV for N (1%; 8 molecules; 0.02 eV in the final-state part alone), 0.05 eV for C (1%; 10 molecules; 0.03 eV in the final-state part alone) and 0.18 eV for Si (7%; 6 molecules; 0.11 eV in the final-state part alone). In tests on a few insulators and semiconductors, a line moved by 0.03 eV on average and 0.16 at most with the holes twice as far apart, at the same coverage (21 holes, in PBEsol); by 0.03 eV on average and 0.10 at most with a thicker slab (9 holes, in PBEsol); by 0.01 eV on average and 0.08 at most with a finer k-mesh (15 holes, in PBEsol); by 0.03 eV on average and 0.13 at most with a cutoff of 600 eV and exact projectors (9 holes, in r²SCAN). Between our thin slabs of one compound, the distance of the substrate's own lines from each other varies by up to about 0.4 eV (0.7 in SrTiO₃). No shift of a surface species from a free molecule was checked against measurements, and such a one also has the error of the face's vacuum level. The lines are for this coverage, and include the field of the species in the other cells. In three PBEsol tests outside metals, a quarter of the coverage moved a line by 0.14 to 0.37 eV, or 14 to 27% of the species' change to the vacuum level. A line also depends on its structure: bonds 0.02 Å shorter moved one molecule's Hf 4f by 0.22 eV.", "substrate": {"about": "Its own lines are of a hole on one atom near the clean slab's middle, which is only 4 Å under its outermost atoms, moved by their initial-state shifts to the mean of that element's atoms there.", "binding_energy_eV": {"Si 2p3/2": {"r²SCAN": 104.67, "HSE06": 104.68, "PBEsol": 104.55}, "N 1s": {"r²SCAN": 400.42, "HSE06": 400.44, "PBEsol": 400.55}}, "standard_deviation_of_those_atoms'_levels_in_r²SCAN_eV": {"Si": 0.05, "N": 0.1}, "electronic_permittivity_in_the_slab's_middle_in_r²SCAN": 4.1, "change_of_the_vacuum_level_from_the_clean_face's_in_r²SCAN_eV": 0.24}, "lines": [{"line": "Al 2p3/2", "atom": "Al1", "which_is": "Al in C3H9AlNO, bonded to O and N, and to 3 N of the surface", "atoms_like_it_with_itself": 1, "bond_lengths_ang": {"O": [1.79], "N": [1.85], "surface N": [1.87, 2.2, 2.23]}, "height_over_the_clean_face's_outermost_heavy_atom_ang": 0.2, "binding_energy_eV": {"r²SCAN": 77.48, "HSE06": 77.41, "PBEsol": 77.29}, "shifts": [{"from": "free AlMe2(OiPr)'s Al bonded to O and 2 C", "eV": {"r²SCAN": -1.96, "HSE06": -2.02, "PBEsol": -2.08}, "initial-state_part_in_r²SCAN_eV": -0.64, "final-state_part_in_r²SCAN_eV": -1.32}], "in_r²SCAN": {"bader_charge_without_and_with_the_hole_e": [2.45, 2.77], "species'_gain_of_bader_electrons_with_the_hole": 0.44, "correction_for_the_hole's_images_already_included_eV": 2.16}}, {"line": "O 1s", "atom": "O2", "which_is": "O in C3H9AlNO, bonded to C and Al", "atoms_like_it_with_itself": 1, "bond_lengths_ang": {"C": [1.43], "Al": [1.79]}, "hydrogen_bonds": ["accepted from N, 2.21 Å from the H", "accepted from N, 1.90 Å from the H"], "height_over_the_clean_face's_outermost_heavy_atom_ang": 0.7, "binding_energy_eV": {"r²SCAN": 534.85, "HSE06": 534.79, "PBEsol": 534.98}, "shifts": [{"from": "free AlMe2(OiPr)'s O bonded to C and Al", "eV": {"r²SCAN": -1.95, "HSE06": -1.96, "PBEsol": -1.94}, "initial-state_part_in_r²SCAN_eV": -0.8, "final-state_part_in_r²SCAN_eV": -1.15}], "in_r²SCAN": {"bader_charge_without_and_with_the_hole_e": [-1.35, -0.78], "species'_gain_of_bader_electrons_with_the_hole": 0.16, "correction_for_the_hole's_images_already_included_eV": 2.27}}, {"line": "N 1s", "atom": "N3", "which_is": "N in C3H9AlNO, bonded to 2 H and Al", "atoms_like_it_with_itself": 1, "bond_lengths_ang": {"H": [1.01, 1.01], "Al": [1.85]}, "height_over_the_clean_face's_outermost_heavy_atom_ang": 1.7, "binding_energy_eV": {"r²SCAN": 401.48, "HSE06": 401.48, "PBEsol": 401.54}, "shifts": [{"from": "the substrate's own line", "eV": {"r²SCAN": 1.06, "HSE06": 1.04, "PBEsol": 0.99}, "initial-state_part_in_r²SCAN_eV": 0.0, "final-state_part_in_r²SCAN_eV": 1.06}, {"from": "free NH3's N bonded to 3 H", "eV": {"r²SCAN": -4.04, "HSE06": -4.04, "PBEsol": -3.98}, "initial-state_part_in_r²SCAN_eV": -1.72, "final-state_part_in_r²SCAN_eV": -2.32}], "in_r²SCAN": {"bader_charge_without_and_with_the_hole_e": [-1.58, -1.36], "species'_gain_of_bader_electrons_with_the_hole": 0.15, "correction_for_the_hole's_images_already_included_eV": 2.32}}, {"line": "C 1s", "atom": "C4", "which_is": "C in C3H9AlNO, bonded to H, O and 2 C", "atoms_like_it_with_itself": 1, "bond_lengths_ang": {"H": [1.1], "O": [1.43], "C": [1.52, 1.53]}, "height_over_the_clean_face's_outermost_heavy_atom_ang": 2.1, "binding_energy_eV": {"r²SCAN": 290.39, "HSE06": 290.41, "PBEsol": 290.42}, "shifts": [{"from": "free AlMe2(OiPr)'s C bonded to H, O and 2 C", "eV": {"r²SCAN": -1.51, "HSE06": -1.53, "PBEsol": -1.52}, "initial-state_part_in_r²SCAN_eV": -0.48, "final-state_part_in_r²SCAN_eV": -1.03}], "in_r²SCAN": {"bader_charge_without_and_with_the_hole_e": [0.55, -0.54], "species'_gain_of_bader_electrons_with_the_hole": 0.12, "correction_for_the_hole's_images_already_included_eV": 2.41}}, {"line": "C 1s", "atom": "C5", "which_is": "C in C3H9AlNO, bonded to 3 H and C", "atoms_like_it_with_itself": 2, "bond_lengths_ang": {"H": [1.09, 1.09, 1.09], "C": [1.53]}, "height_over_the_clean_face's_outermost_heavy_atom_ang": 2.2, "binding_energy_eV": {"r²SCAN": 288.78, "HSE06": 288.78, "PBEsol": 288.77}, "shifts": [{"from": "free AlMe2(OiPr)'s C bonded to 3 H and C", "eV": {"r²SCAN": -1.52, "HSE06": -1.52, "PBEsol": -1.55}, "initial-state_part_in_r²SCAN_eV": -0.42, "final-state_part_in_r²SCAN_eV": -1.1}], "in_r²SCAN": {"bader_charge_without_and_with_the_hole_e": [-0.07, -1.12], "species'_gain_of_bader_electrons_with_the_hole": 0.1, "range_of_the_like_atoms'_initial-state_shifts_from_this_one_eV": [0.0, 0.1], "correction_for_the_hole's_images_already_included_eV": 2.41}}, {"line": "N 1s", "atom": "N6", "which_is": "surface N bonded to 2 H and Si, and to Al of the species", "atoms_like_it_with_itself": 2, "bond_lengths_ang": {"H": [1.01, 1.02], "Si": [1.77], "species Al": [2.23]}, "height_over_the_clean_face's_outermost_heavy_atom_ang": 0.0, "binding_energy_eV": {"r²SCAN": 402.68, "HSE06": 402.68, "PBEsol": 402.65}, "shifts": [{"from": "the substrate's own line", "eV": {"r²SCAN": 2.26, "HSE06": 2.24, "PBEsol": 2.1}, "initial-state_part_in_r²SCAN_eV": 1.43, "final-state_part_in_r²SCAN_eV": 0.83}], "in_r²SCAN": {"bader_charge_without_and_with_the_hole_e": [-1.69, -1.46], "range_of_the_like_atoms'_initial-state_shifts_from_this_one_eV": [0.0, 0.24], "correction_for_the_hole's_images_already_included_eV": 2.1}}, {"line": "N 1s", "atom": "N7", "which_is": "surface N bonded to 2 Si, and to Al of the species", "atoms_like_it_with_itself": 1, "bond_lengths_ang": {"Si": [1.7, 1.7], "species Al": [1.87]}, "height_over_the_clean_face's_outermost_heavy_atom_ang": -1.4, "binding_energy_eV": {"r²SCAN": 399.95, "HSE06": 399.97, "PBEsol": 400.12}, "shifts": [{"from": "the substrate's own line", "eV": {"r²SCAN": -0.47, "HSE06": -0.46, "PBEsol": -0.43}, "initial-state_part_in_r²SCAN_eV": -0.55, "final-state_part_in_r²SCAN_eV": 0.08}], "in_r²SCAN": {"bader_charge_without_and_with_the_hole_e": [-2.31, -1.71], "correction_for_the_hole's_images_already_included_eV": 1.98}}], "agreement_of_the_functionals": {"shifts_whose_sign_they_agree_on": 8, "shifts_whose_sign_they_disagree_on": 0, "their_mean_span": "0.07 eV, or 4% of the shifts' mean size"}, "clean_face's_top_atoms'_binding_energies_in_r²SCAN_eV": ["N bonded to 2 H and Si, 0.0 Å deep: 402.16", "N bonded to H and 2 Si, 1.5 Å deep: 400.95", "N bonded to 3 Si, 1.2 Å deep: 400.59", "N bonded to 3 Si, 2.9 Å deep: 400.64"], "structure": {"about": "In Å, with z along the outward normal. The atoms with lines are numbered, and the rest of the species and the slab's nearest atoms follow.", "cell_ang": [[13.158, 0.0, 0.0], [-6.579, 11.395, 0.0], [0.0, 0.0, 23.0]], "atoms": ["Al1 0.00 0.00 0.00", "O2 -1.40 0.97 0.57", "N3 0.93 -0.59 1.49", "C4 -1.39 1.42 1.93", "C5 -1.63 2.92 2.04", "N6 1.09 1.93 -0.18", "N7 0.77 -0.57 -1.61", "C -2.42 0.63 2.73", "H -2.43 0.93 3.78", "H -2.20 -0.44 2.68", "H -3.42 0.80 2.32", "H -0.40 1.23 2.37", "H -0.88 3.47 1.47", "H -2.62 3.19 1.66", "H -1.55 3.23 3.08", "H 1.36 -1.50 1.48", "H 0.53 -0.47 2.41", "H 0.46 2.71 -0.02", "H 1.69 1.84 0.64", "Si -0.20 -0.57 -3.01", "Si 2.46 -0.81 -1.61", "Si 2.09 2.11 -1.63", "H -3.04 1.82 0.15", "H 3.07 -1.09 0.60", "N -1.22 -1.82 -0.17", "H -1.35 2.61 -0.91", "H -2.96 -0.02 -0.85", "H -1.80 5.45 0.67", "H -0.49 -2.37 0.29", "H 2.87 -2.59 -0.10", "N -3.97 2.15 -0.10", "N 3.15 -1.63 -0.25", "H -1.98 -1.75 0.50", "N 3.15 0.78 -1.47", "H -4.57 1.34 -0.10", "N -1.26 0.81 -2.94", "N 2.89 -1.62 -3.07", "N -1.24 -1.97 -3.06", "N -1.34 5.75 -0.18", "N 0.71 -0.59 -4.50", "N 1.14 2.21 -3.06"]}, "run_times": ["the ground state of a slab in VASP, in PBEsol and then r²SCAN and then HSE06, with its answer to a field (173 atoms): 1,771 s on 16 vCPUs (AMD EPYC).", "a core hole of a slab in VASP, in PBEsol and then r²SCAN and then HSE06, 7 runs (173 atoms): 690 to 1,415 s each on 16 vCPUs (AMD EPYC, Intel Xeon)."]}